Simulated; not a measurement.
{"formula": "K3PuNb2O9", "space_group": "P-3m1", "property": "electric field gradients and quadrupole couplings", "method": {"name": "r²SCAN+U (U = 1 eV on Pu)", "program": "dft", "known_error": "In our tests on 74 crystals, none a known magnet or with a U, 83 quadrupole couplings lay typically 10% from the measured ones, but small ones can be far off, and in four salts with nearly degenerate d orbitals Fe's Mössbauer splittings were mostly 1.6 to 3 times too large."}, "notes": ["The gradients are for atoms at rest. Vzz is the tensor's principal value of largest size. A coupling is the size of eQVzz/h, for the isotope's tabulated quadrupole moment Q (Stone, IAEA, INDC(NDS)-0833, 2021). A site's number counts its element's sites in the structure's order.", "Spin–orbit coupling is left out, which can move the gradients at and beside Pu. In our tests it moved some heavy elements' by next to nothing, and Bi's in Bi₂Se₃ by over half.", "The gradients are those of the magnetic state, whose order, uneven filling of the orbitals or slight distortion can give a site a gradient or an asymmetry that the structure's symmetry forbids. Where it makes a site's atoms differ, the largest is given. An NQR line leaves out the hyperfine field of that order, which would split it.", "The remaining notes are on the crystal's structure and ground state.", "r²SCAN+U can choose the wrong magnetic order, or give one to a crystal that really has none."], "caution": "The crystal's structure or ground state is in some doubt; see the notes after the results.", "values": {"sites": {"K1": {"Vzz_1e21_V_per_m2": 0.36, "asymmetry": 0.0, "isotope": "39K", "quadrupole_coupling_size_MHz": 0.527, "highest_NQR_line_MHz": 0.263}, "K2": {"Vzz_1e21_V_per_m2": -0.118, "asymmetry": 0.01, "isotope": "39K", "quadrupole_coupling_size_MHz": 0.171, "highest_NQR_line_MHz": 0.086}, "Pu": {"Vzz_1e21_V_per_m2": null}, "Nb": {"Vzz_1e21_V_per_m2": 0.71, "asymmetry": 0.02, "Vzz_axis": "along c", "isotope": "93Nb", "quadrupole_coupling_size_MHz": 5.5, "highest_NQR_line_MHz": 0.917}, "O1": {"Vzz_1e21_V_per_m2": 2.01, "asymmetry": 0.05, "isotope": "17O", "quadrupole_coupling_size_MHz": 1.25, "highest_NQR_line_MHz": 0.374}, "O2": {"Vzz_1e21_V_per_m2": 3.51, "asymmetry": 0.01, "isotope": "17O", "quadrupole_coupling_size_MHz": 2.18, "highest_NQR_line_MHz": 0.653}}}, "structure": {"cell": {"a": 5.772, "c": 7.087}, "sites": [["K", "1a", 0, 0, 0], ["K", "2d", "1/3", "2/3", 0.3311], ["Pu", "1b", 0, 0, 0.5], ["Nb", "2d", "1/3", "2/3", 0.8412], ["O", "3e", 0.5, 0, 0], ["O", "6i", 0.1727, 0.8273, 0.6764]], "relaxed_in": "r²SCAN+U (U = 1 eV on Pu)", "starting_structure": "a calculated one from the Alexandria database"}, "ground_state": {"method": "r²SCAN+U", "program": "dft", "energy_above_hull_meV_per_atom": 31, "magnetic_order": "antiferromagnetic"}, "notes_on_the_results": {"notes": ["In 10²¹ V/m², Vzz comes out as −7.81 (asymmetry 0.01) at Pu. That isn't given as a value, since the f shell may be partly filled, and this calculation can't be relied on for which of its orbitals are filled.", "By Löwdin's projections, Nb's d orbitals hold 3.06 electrons, and dxy + dx²−y² − (dxz + dyz)/2 − dz² is 0.00, with z along the axis of Vzz. These counts move charge from anions to cations, so they compare only between sites with like neighbours, and to about 0.03 electron. A positive imbalance makes Vzz more positive, but uneven p orbitals, which aren't counted, often outweigh it.", "The remaining notes are on the crystal's structure and ground state.", "The ground state's moments on plutonium are the spins alone, without the orbital moments that spin–orbit coupling brings. The real moments on plutonium, and their order, may be quite different, or they may vanish.", "The electrons with a U may settle in several states, and this is the lowest that a search found in this cell."]}, "run_times": {"this_property": ["r²SCAN+U single point with electric field gradients (30 atoms, 144 k-points, spin-polarised): 90 s on 16 vCPUs (Intel Xeon).", "r²SCAN+U single point (30 atoms, 144 k-points, spin-polarised): 2.1 min on 16 vCPUs (Intel Xeon).", "Together these used 57 vCPU-minutes."]}}